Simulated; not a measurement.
{"material": "A free film of tetragonal (P4₂/nmc) HfO2 with (110) faces, 2 layers of cations thick, with its lattice free, bare", "series": ["A free film of tetragonal (P4₂/nmc) HfO2 with (110) faces, 2 layers of cations thick, bare. What changes is the strain.", "A free film of tetragonal (P4₂/nmc) HfO2 with (110) faces, with its lattice free, bare. What changes is the thickness.", "A free film of HfO2 with faces that come from the fluorite cube's {100}, 2 layers of cations thick, with its lattice free, bare. What changes is the phase and its face.", "A free film of a compound in the phase tetragonal (P4₂/nmc) with (110) faces, 2 layers of cations thick, with its lattice free, bare. What changes is the compound."], "method": "Plane-wave PAW DFT in VASP 6.6.1, with static nuclei and a 600 eV cutoff, on a neutral periodic film of Hf4O8 with 14 Å of vacuum and a dipole correction. It was cut from the crystal's r²SCAN+rVV10 structure (indexed on a cell of 3.565, 3.565 and 5.157 Å at 90.0°, 90.0° and 90.0°), with a face of 5.042 × 5.157 Å at 90.0°. Energies are on a 2×2 k-mesh that is shifted off Γ. Levels are on a 2×2 one with Γ, which can miss a band's edge, and so are HSE06's energies, as differences from r²SCAN+rVV10's. One-shot HSE06 is HSE06's energy and levels on r²SCAN+rVV10's orbitals, without self-consistency. There is no vibrational energy, substrate or electrode. It began as the film that was found at that lattice with the help of the learned potential PET-MAD, whose search is in its own record, and r²SCAN+rVV10 then relaxed its atoms and its face's cell, with steps from PET-MAD. Areas are those before that, and its bonds are compared with the crystal's with that strain undone. That ended out of its phase, so it also freed 1 other form from that lattice. This one ended lowest, and came from another start than the first. The energy gained by freeing the lattice counts from the lower of that start and the first. Every atom was free, with no symmetry. The other functionals' values are single points on that structure and on its crystal's. Quantum ESPRESSO's are from its version 7.5, on PseudoDojo's norm-conserving files at 90 Ry. By our own marks, a film keeps its phase if at most a twentieth of its middle layers' bonds break, as few are new, and as vectors they lie within 0.3 Å of the crystal's on average, and keep 40% of the differences between their lengths. A bond that moves by over 1.2 Å counts as broken.", "known_errors": ["r²SCAN+rVV10's bare surface energies, as means over Wulff shapes, against 17 measured on oxides, nearly all by calorimetry on powders: 28% off on average (our mark is 25%), and 7 are too large in size; the changes between them are 79% off (mark 50%), and 37 of 49 go the right way. This missed our marks. The measurements disagree too: monoclinic ZrO2 has 3.45 J/m² by its heat of solution (Radha et al., 2009), and 1.93 by that of adsorbing water (Drazin and Castro, 2015).", "r²SCAN+rVV10's shifts of the outer atoms, against 18 from diffraction on TiO2, Al2O3, MgO and ZnO: 64% off on average (our mark is 40%), and 12 are too large in size; 16 of 18 have the right sign. This missed our marks.", "The crystals' ionisation energies in HSE06, one-shot or self-consistent, against 9 from photoemission on oxides and GaN: 7% off on average (our mark is 10%), and 3 are too large in size; the changes between them are 71% off (mark 50%), and 24 of 27 go the right way. This missed our marks.", "A search with twice the effort, from another seed, found a lower form, by over 0.02 J/m², in 0 of 40 bare films that keep their phase. The largest gain was 0.00 J/m², or 0% of their mean surface energy.", "The records give the forms so found, but a film with no such start may have missed as much.", "In PBEsol, Quantum ESPRESSO's energies for each area differ from VASP's by 1.1% on average, in 82 of our bare films.", "On average over the 348 of our bare HfO2 films that had both, one-shot HSE06 differs from self-consistent HSE06 by 0.3% in the energy for each area, +0.05 eV (+0.6%) in the ionisation energy and +0.13 eV (+2.5%) in the gap.", "Another code, our DFT code, with its own PAW files, puts the polar, antipolar and tetragonal crystals' r²SCAN+rVV10 energies over the monoclinic's within 2.1 meV per cation of VASP's, and within 3.5%."], "doubts": ["Some of these results are doubtful; see the notes after them."], "thickness_at_the_crystal's_density_nm": 0.5, "energies": {"about": "The film's energy over that of its crystal, for the area of its two faces, so it's their mean.", "excess_energy_J_per_m2": {"r²SCAN+rVV10": 0.988, "r²SCAN": 0.741, "PBEsol": 0.695, "LDA": 0.95, "one-shot HSE06": 0.573, "HSE06": 0.573, "PBEsol in Quantum ESPRESSO": 0.669, "spread_as_percent_of_the_main_value": 42}, "the_compound's_usual_phase": "monoclinic (P2₁/c)", "the_film's_energy_over_that_phase's_crystal_meV_per_cation": {"r²SCAN+rVV10": 929.3, "r²SCAN": 749.0, "PBEsol": 699.1, "LDA": 885.3, "one-shot HSE06": 620.5, "HSE06": 619.7}, "its_own_crystal's_part_of_that_meV_per_cation": {"r²SCAN+rVV10": 127.8, "r²SCAN": 147.5, "PBEsol": 134.8, "LDA": 114.6, "one-shot HSE06": 155.5, "HSE06": 154.7}}, "r²SCAN+rVV10_stress": {"principal_strains_percent": [8.44, -9.97], "energy_gained_by_freeing_the_lattice_meV_per_cation": 500.6}, "levels_eV": {"the_top's_vacuum_over_the_bottom's": {"r²SCAN+rVV10": 0.0, "r²SCAN": 0.0, "PBEsol": 0.0, "LDA": 0.0, "HSE06": 0.0}, "about_the_edges": "Against the vacuum beside each face. The film's own edges are its last filled and first empty levels, wherever in the film they lie.", "the_film's_own_edges": {"r²SCAN+rVV10": {"top": {"ionisation_energy": 8.76, "electron_affinity": 3.15}, "bottom": {"ionisation_energy": 8.75, "electron_affinity": 3.15}, "gap": 5.6}, "one-shot HSE06": {"top": {"ionisation_energy": 9.54, "electron_affinity": 2.64}, "bottom": {"ionisation_energy": 9.54, "electron_affinity": 2.64}, "gap": 6.9}, "HSE06": {"top": {"ionisation_energy": 9.54, "electron_affinity": 2.76}, "bottom": {"ionisation_energy": 9.54, "electron_affinity": 2.75}, "gap": 6.78}}}, "r²SCAN+rVV10_structure": {"about": "Coordinations are Hoppe's effective ones, with their weighted bond lengths. An anion's charge is Bader's, with its hydrogens'. A face's anions are those down to 1.2 Å under its outer layer of cations.", "space_group_within_0.05_A": "Pmmn", "its_cut_leaves_two_like_faces": true, "the_crystal": {"coordination": 6.8, "bond_A": 2.143, "bader_charge_e": 2.67, "anions": ["8 O on 4 cations at 2.21 Å, -1.33 e"]}, "layers_of_cations_from_the_top": {"coordination": [4.9, 4.9], "bond_A": [2.043, 2.043], "bader_charge_e": [2.58, 2.58]}, "spacings_between_them_A": [2.39], "their_changes_from_the_crystal's_percent": [-5.2], "each_face's_anions_and_any_foreign_ones_inside": {"top": ["2 O on 2 cations at 1.95 Å, -1.22 e", "2 O on 4 cations at 2.21 Å, -1.37 e"], "bottom": ["2 O on 2 cations at 1.95 Å, -1.22 e", "2 O on 4 cations at 2.21 Å, -1.37 e"]}, "cell_A": [[5.059, -0.461, 0.0], [-0.471, 5.06, 0.0], [0.0, 0.0, 18.5]], "fractional_positions": {"O": "0.7421 0.7628 0.6228; 0.2421 0.2628 0.6228; 0.2421 0.7626 0.5258; 0.7421 0.2626 0.5258; 0.2421 0.2627 0.4742; 0.7421 0.7627 0.4742; 0.7421 0.2626 0.3772; 0.2421 0.7626 0.3772", "Hf": "0.9922 0.0127 0.5646; 0.4922 0.5127 0.5646; 0.9920 0.5126 0.4354; 0.4920 0.0126 0.4354"}}, "notes_on_the_results": {"doubts": ["This film has left the phase that it was cut from, so its values are those of the lowest form that was found, and its energy for each area isn't that phase's surface energy. "]}, "run_times": ["a search of the faces with the learned potential PET-MAD, 2 runs (12 atoms): 133 to 252 s each on 16 vCPUs (AMD EPYC, Intel Xeon).", "relaxations with the learned potential PET-MAD (12 atoms): 32 s on 8 vCPUs (AMD EPYC).", "a film's PBEsol single point in Quantum ESPRESSO (12 atoms): 70 s on 8 vCPUs (AMD EPYC).", "a crystal's PBEsol single point in Quantum ESPRESSO (12 atoms): 43 s on 8 vCPUs (AMD EPYC)."]}